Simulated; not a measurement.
{"formula": "CdAl4Sb4S", "space_group": "R3m", "property": "point defect", "of": {"defect": "Er on Cd's site"}, "method": {"name": "HSE06 supercell at one k-point, with the atoms held where r²SCAN+rVV10 left them after a search in PBEsol, and corrected for its size, with the 4f electrons of Er held in the core, as many as Er³⁺ has", "program": "VASP 6.6.1, with our DFT code for the band gap and the permittivities, and pydefect 0.10.1 for the correction", "known_error": "This sort of defect wasn't checked systematically, but donors' levels deeper than 0.1 eV were 0.3 eV from measured ones on average, and anion vacancies' 0.5 eV; any level at which the 4f shell of Er gains or loses an electron is missing, and so is any charge that needs one."}, "notes": ["Charges from +1 to −1 were calculated, in a supercell of 70 atoms whose images lie 11.4 Å apart. There, at one mean-value k-point, away from Γ, VASP relaxed twelve defect structures with PBEsol, and then, with r²SCAN+rVV10, the best at each charge that the defect held. A relaxation stops, often at its first step in the second functional, once it is predicted to gain under 4 meV more in the first or 8 meV in the second, and that gain is counted. One that runs out of steps may have up to 50 meV left. The size correction (after Kumagai and Oba) uses a static permittivity of 11.3.", "The 4f electrons of Er are held in the core, so any band edge, level or trapping that they would bring is left out.", "Only the nearest neighbours are listed, so longer bonds may be left out.", "A shallow level's depth isn't the hybrid's own, since the model takes its mass and permittivity from the study in r²SCAN.", "The remaining notes are on the crystal's structure and ground state.", "Without spin–orbit coupling, a narrow gap in r²SCAN+rVV10 of a compound of Sb, Te, Hg or Tl can be too wide as well as too narrow.", "With spin–orbit coupling a gap in r²SCAN+rVV10 is usually too narrow, so it needn't be nearer the real one than the gap without."], "values": {"host_band_gap_eV": 1.34, "stable_charges": [1, 0], "transition_levels": [{"charges": "+1/0", "above_valence_band_eV": 1.32, "below_conduction_band_eV": 0.02, "kind": "shallow donor"}]}, "structure": {"cell": {"a": 4.325, "c": 52.529}, "sites": [["Cd", "3a", 0, 0, 0], ["Al", "3a", 0, 0, 0.1961], ["Al", "3a", 0, 0, 0.3936], ["Al", "3a", 0, 0, 0.5973], ["Al", "3a", 0, 0, 0.7948], ["Sb", "3a", 0, 0, 0.1452], ["Sb", "3a", 0, 0, 0.5465], ["Sb", "3a", 0, 0, 0.744], ["Sb", "3a", 0, 0, 0.9475], ["S", "3a", 0, 0, 0.3504]], "relaxed_in": "r²SCAN+rVV10", "starting_structure": "a calculated one, made by putting other elements into a structure from the Materials Project or the Crystallography Open Database and relaxing it with the learned potential PET-OMat"}, "ground_state": {"method": "r²SCAN+rVV10", "program": "our DFT code", "energy_above_hull_meV_per_atom": 16, "magnetic_order": "none"}, "notes_on_the_results": {"notes": ["VASP then ran HSE06 on two of the defect's structures and on the perfect cell, with the atoms held. Those are the states that were stable in r²SCAN or might become so, and the hybrid hasn't tested any other charge. The valence-band top is the perfect cell's highest level, moved by r²SCAN's step from its k-point to the true top, and the gap of 1.3 eV is HSE06's by our DFT code. These values leave out spin–orbit coupling, which narrows the ground state's gap by 0.20 eV.", "As the Fermi level rises through the gap, the defect's charge goes from +1 to 0. (+1/0) is shallow: no deeper state of its electron was found, and a hydrogen-like model with a calculated band mass of 0.2 free-electron masses binds it by roughly 0.022 eV. No negative state was found to be stable in the gap (though the crossing (+1/−1) lies only 0.09 eV inside the conduction band).", "Counting from the valence-band top, the study from r²SCAN+rVV10's energies, in the same gap, has (+1/−1) at 1.30 eV.", "At a charge of +1, it has 3 S at 2.63 Å and 1 Sb at 3.01 Å, where Cd had 3 S at 2.65 Å and 1 Sb at 2.76 Å, and lies 0.5 Å off the site."]}, "run_times": {"this_property": ["Our DFT code, r²SCAN single point, 2 runs (10 atoms): 10 s (49 k-points) and 15 s (169 k-points) on 4 vCPUs (AMD EPYC).", "Our DFT code, r²SCAN single point with band energies, 2 runs (10 atoms, 49 k-points): 8 s (bands at 3 k-points) and 13 s (bands at 28 k-points) on 4 vCPUs (AMD EPYC).", "Our DFT code, HSE06 single point (10 atoms, 64 k-points): 55 s on 16 vCPUs (Intel Xeon).", "Our DFT code, r²SCAN single point with band energies (10 atoms, 100 k-points, bands at 4 k-points): 16 s on 4 vCPUs (Intel Xeon Platinum 8124M).", "Our DFT code, r²SCAN DFPT Γ-point phonons, permittivity and Born charges with their ground state (10 atoms, 100 k-points, 200-point k-mesh for the density and further k-points of its own for the field's response): 5.7 min on 4 vCPUs (Intel Xeon 6975P-C).", "pydefect, finite-size charge corrections, 17 runs: 2 to 4 s each on 4 vCPUs, summing to 49 s.", "Its runs, timed or not, include those on the perfect crystal, and the semilocal search for the defect's structures."]}}